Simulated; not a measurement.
{"formula": "KAu3SeS", "space_group": "P3m1", "property": "spin–orbit splittings at the band edges", "method": {"name": "r²SCAN with spin–orbit coupling", "program": "dft", "known_error": "In our tests on 11 semiconductors with no atom heavier than tellurium, r²SCAN's split-off energies were typically 5% under the measured ones (in Carrier and Wei, arXiv:cond-mat/0403409), while its gaps are usually too narrow, and its spin splittings have had only one test against measurement (Sakano et al., arXiv:1205.3005)."}, "notes": ["The bands, and so the gap, were made self-consistent with spin–orbit coupling, with no atom moved.", "Coordinates of k are in the reciprocal axes of the conventional cell.", "The remaining notes are on the crystal's structure and ground state.", "The gap in r²SCAN+rVV10 is typically 20 to 30% too narrow, by our tests.", "With spin–orbit coupling a gap in r²SCAN+rVV10 is usually too narrow, so it needn't be nearer the real one than the gap without."], "structure": {"cell": {"a": 5.944, "c": 5.127}, "sites": [["K", "1a", 0, 0, 0], ["Au", "3d", 0.5003, 0.4997, 0.4863], ["Se", "1b", "1/3", "2/3", 0.8313], ["S", "1c", "2/3", "1/3", 0.1722]], "relaxed_in": "r²SCAN+rVV10", "starting_structure": "a calculated one from the Open Quantum Materials Database"}, "values": {"r²SCAN_gap_without_the_coupling_eV": 1.4, "r²SCAN_gap_with_the_coupling_eV": 1.18, "valence_top_at": "A", "conduction_bottom_at": "near k = (0, 0, 0.06)", "valence_spin_splitting_meV": 0, "valence_spin_splitting_coefficient_α_eV_Å": 0.1, "conduction_spin_splitting_meV": 0, "conduction_spin_splitting_coefficient_α_eV_Å": 0.21}, "ground_state": {"method": "r²SCAN+rVV10", "program": "dft", "energy_above_hull_meV_per_atom": 42, "magnetic_order": "none"}, "notes_on_the_results": {"notes": ["Without the coupling, neither edge is a threefold level that lies clear of the other bands, so no split-off energy is given.", "Spins at the valence edge: the band's two branches lie within 1 meV of each other. Near A they part by 2αk, with a linear coefficient α of 0.10 eV Å along [0 0 1] and next to nothing across it. The two branches carry next to no spin.", "Spins at the conduction edge: the band's two branches lie within 1 meV of each other. Near Γ they part by 2αk, with a linear coefficient α of 0.21 eV Å across [0 0 1] and next to nothing along it. The spins circle round the point at right angles to k, in Rashba's pattern. Their component along any one axis makes up at most 50% of their squared length, with each direction of k weighted by its splitting squared. Rashba's pattern makes up 100% of the spins' squared length, with the same weights."]}, "run_times": {"this_property": ["r²SCAN single point, 2 runs (6 atoms): 4 s (80 k-points) and 6 s (384 k-points) on 4 vCPUs (AMD EPYC).", "r²SCAN single point with band energies, 2 runs (6 atoms, 80 k-points): 6 s (bands at 51 k-points) and 9 s (bands at 11 k-points) on 4 vCPUs.", "r²SCAN+SOC single point with band energies (6 atoms, 80 k-points, with a search for the band edges over many further k-points): 15 s on 16 vCPUs (Intel Xeon).", "Together these used 5.7 vCPU-minutes."]}}